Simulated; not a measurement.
{"formula": "Pb4HgF10", "space_group": "R-3m", "property": "electric field gradients and quadrupole couplings", "method": {"name": "r²SCAN", "program": "dft", "known_error": "These runs use's own PAW data, which differ from the ground state's."}, "notes": ["The gradients are for atoms at rest. Vzz is the tensor's principal value of largest size. A coupling is the size of eQVzz/h, for the isotope's tabulated quadrupole moment Q (Stone, IAEA, INDC(NDS)-0833, 2021). A site's number counts its element's sites in the structure's order.", "Spin–orbit coupling is left out, which can move the gradients at and beside Pb and Hg. In our tests it moved some heavy elements' by next to nothing, and Bi's in Bi₂Se₃ by over half.", "The remaining notes are on the crystal's structure and ground state.", "Without spin–orbit coupling, the gap in r²SCAN of a halide of Tl or Pb is typically about 10% too narrow."], "structure": {"cell": {"a": 4.154, "c": 50.232}, "sites": [["Pb", "6c", 0, 0, 0.2009], ["Pb", "6c", 0, 0, 0.3967], ["Hg", "3a", 0, 0, 0], ["F", "6c", 0, 0, 0.0458], ["F", "6c", 0, 0, 0.15], ["F", "6c", 0, 0, 0.2529], ["F", "6c", 0, 0, 0.3477], ["F", "6c", 0, 0, 0.4487]], "relaxed_in": "r²SCAN", "starting_structure": "a calculated one from the Alexandria database"}, "values": {"sites": {"Pb1": {"Vzz_1e21_V_per_m2": 2.03, "asymmetry": 0.0}, "Pb2": {"Vzz_1e21_V_per_m2": -4.5, "asymmetry": 0.0}, "Hg": {"Vzz_1e21_V_per_m2": -9.35, "asymmetry": 0.0, "Vzz_axis": "along c (towards a neighbouring F)", "isotope": "201Hg", "quadrupole_coupling_size_MHz": 87.5, "highest_NQR_line_MHz": 43.8}, "F1": {"Vzz_1e21_V_per_m2": 5.17, "asymmetry": 0.0}, "F2": {"Vzz_1e21_V_per_m2": 0.16, "asymmetry": 0.0}, "F3": {"Vzz_1e21_V_per_m2": -0.194, "asymmetry": 0.0}, "F4": {"Vzz_1e21_V_per_m2": -1.18, "asymmetry": 0.0}, "F5": {"Vzz_1e21_V_per_m2": -0.37, "asymmetry": 0.0}}}, "ground_state": {"method": "r²SCAN", "program": "dft", "energy_above_hull_meV_per_atom": 5, "magnetic_order": "none"}, "notes_on_the_results": {"notes": ["We haven't compared a gradient at Pb1, Pb2 and Hg with measurement, so the known error doesn't cover it."]}, "run_times": {"this_property": ["r²SCAN single point with electric field gradients (15 atoms, 196 k-points): 12 s on 4 vCPUs (Intel Xeon)."]}}